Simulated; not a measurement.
{"step": "CF3C(O)CC(CF3)O* → CF2C(O)CC(CF3)O* + F*", "face": "Ir(211)", "about": "Part of a network of reactions for the thermal atomic layer deposition of Ir on itself. The slab was cut from the crystal at rev-vdW-DF2's lattice (a = 3.859 Å), and is 8.5 Å thick, with its lowest 50% of atoms held. It has (111) terraces three atoms wide, between (100) steps. In rev-vdW-DF2's tests of this slab with Cl, CO and an adatom, a finer k-mesh than the energies' moved an energy of adsorption by up to 0.008 eV (0.4%), a wider cell (where the site was the same) by 0.009 eV (0.5%), and more held layers by 0.02 eV (1.2%), where the percentages are of those energies' mean size.", "method": "Plane-wave PAW DFT in our DFT code. rev-vdW-DF2 made the structures and vibrations, from starts that learned potentials proposed, and r²SCAN+rVV10, optB88-vdW and RPBE are single points on those structures. optB88-vdW is close kin to rev-vdW-DF2, so their agreement shows little, and RPBE has no dispersion, so it binds large fragments too weakly. A star marks what is adsorbed. Each fragment is alone in its cell on a clean face, where a film that grows is crowded and rough. Energies are electronic, with no zero-point energy unless they say so. The slab is Ir120, with its lowest 60 atoms held, in a cell of 1.82 nm² by 27.5 Å, with a dipole correction. Its k-mesh is 2×2 shifted for structures and 2×2 shifted for energies, which are extrapolated from a Gaussian smearing of 0.2 eV. Each energy had a search for lower electronic states. rev-vdW-DF2's also tested for a magnet, and the other methods have spin only where it found one. Wavenumbers are with the slab held still, so by the reduced mass the stretch of a bond to one of its atoms is too low, by up to about half where that atom is much the lighter. Reactants and products are each at their lowest found, and apart, from runs that aren't among those timed here. Atoms count as bonded within 1.22 times the sum of their covalent radii plus 0.1 Å, and hollows of different stacking aren't told apart.", "search": "The learned potential PET-MAD began 18 scans and 40 guesses with the bonds half made, and refined the lowest, which it also tried at 24 other places. Another learned potential climbed from 32 copies of the lowest tops. DFT tried 2 of the lowest paths, and a lower one may exist. Moves between sites and conformers are taken to be faster than the step. One calculator jumped between all these structures, which is the likely cause of any warning on its trajectory's energy.", "known_errors": ["Against 15 barriers of small molecules on Ru, Rh, Ir and NiAl, derived from measurements (three are those of functionals that match molecular beams, one of them RPBE), the mean absolute error was 0.41 eV (46% of the mean size) in rev-vdW-DF2, 0.50 (55%) in r²SCAN+rVV10, 0.35 (39%) in optB88-vdW and 0.16 (18%) in RPBE. On average rev-vdW-DF2 put the 7 from the gas 0.56 eV (77%) too low, the 5 splittings on the surface 0.29 eV (31%) too low and the 3 recombinations 0.28 eV (22%) too high. In rev-vdW-DF2, 29 differences between them of over 0.2 eV (0.87 on average) were 58% off, and 86% had the right sign. So rev-vdW-DF2 missed our pass mark (0.2 eV and 25%, with differences under 50% off and 85% right in sign). RPBE met it. Trends between faces are barely tested. No measured case had a halogen, a precursor or a large ligand, or was on Mo or a silicide.", "A random 162 steps were searched again on PET-MAD alone, about three times as hard and from another seed. In rev-vdW-DF2 its top was over 0.1 eV lower (about 14% of a typical barrier) in 24, and that much higher in 11. Only 10 of the lower ones were converged saddles that lead to the products, and those were at most 0.5 eV lower.", "As a test of the program alone, VASP made r²SCAN+rVV10 single points on the same structures for 1099 steps of smaller fragments without spin. Its barriers differed from our DFT code's by a mean 0.004 eV (0.6% of their mean size), and by at most 0.03."], "outcome": "The top is a saddle that was converged on DFT's forces, with a negative curvature along its mode. DFT relaxations from its two sides gave the structures before and after it. Those could stop at 0.05 eV/Å, so either may be a shelf and no true minimum.", "top_above_the_reactants_eV": {"rev-vdW-DF2": 0.87, "r²SCAN+rVV10": 0.91, "optB88-vdW": 0.84, "RPBE": 1.16, "range": "0.32 eV, 34% of their mean size (0.07 eV without RPBE)"}, "reaction_energy_eV": {"rev-vdW-DF2": -0.31, "r²SCAN+rVV10": -0.38, "optB88-vdW": -0.35, "RPBE": -0.15, "range": "0.23 eV, 77% of their mean size (0.07 eV without RPBE)", "signs": "agree"}, "rates": {"about": "By transition-state theory, at kT/h over the highest in free energy of the top and the two sides, with no tunnelling, diffusion or count of equivalent paths. Where two fragments meet, a constant is per site, and is to be multiplied by both coverages. The adsorbate's atoms vibrate harmonically on a rigid slab, with imaginary modes and those under 50 cm⁻¹ raised to that, which understates the entropy of what is loosely bound.", "°C": [200, 300, 400], "forward": {"rev-vdW-DF2_zero_point_change_to_the_top_eV": -0.06, "rev-vdW-DF2_prefactor_over_the_top_at_300_°C_per_s": "5.6e+12", "log10_rate_constant_per_s": {"rev-vdW-DF2": [4.1, 5.6, 6.8], "r²SCAN+rVV10": [3.7, 5.3, 6.5], "optB88-vdW": [4.5, 6.0, 7.0], "RPBE": [1.0, 3.1, 4.6], "range": [3.5, 2.9, 2.4], "range_without_RPBE": [0.8, 0.7, 0.5]}}, "backward": {"rev-vdW-DF2_zero_point_change_to_the_top_eV": 0.02, "rev-vdW-DF2_prefactor_over_the_top_at_300_°C_per_s": "1.4e+12", "log10_rate_constant_per_s": {"rev-vdW-DF2": [-0.6, 1.6, 3.2], "r²SCAN+rVV10": [-1.7, 0.7, 2.4], "optB88-vdW": [-0.7, 1.6, 3.1], "RPBE": [-2.0, 0.5, 2.2], "range": [1.4, 1.1, 1.0], "range_without_RPBE": [1.1, 0.9, 0.8]}}}, "in_rev-vdW-DF2": {"apart": {"CF3C(O)CC(CF3)O*": "O to 1 Ir (×2); C to 1 Ir", "F*": "F to 2 Ir", "CF2C(O)CC(CF3)O*": "C to 1 Ir (×2); O to 1 Ir"}, "along_the_path": {"before": {"eV_against_the_top_on_the_structures_mesh": -0.87, "parting_C10–F13_Å": 1.36, "bonded": "O to 1 Ir (×2); C to 1 Ir"}, "top": {"eV_against_the_top_on_the_structures_mesh": 0.0, "parting_C10–F13_Å": 1.89, "bonded": "O to 1 Ir (×2); C to 1 Ir; F to 1 Ir"}, "after": {"eV_against_the_top_on_the_structures_mesh": -0.16, "parting_C10–F13_Å": 2.52, "bonded": "O to 1 Ir (×2); C to 1 Ir; F to 1 Ir"}}, "at_the_top": {"bonds_to_the_slab_Å": {"O1–Ir(s)": [1.99], "C3–Ir(s)": [1.99], "O5–Ir(s)": [2.01], "F13–Ir(s)": [2.15]}, "own_bonds_Å": {"O1–C2": 1.31, "C2–C3": 1.43, "C3–C4": 1.41, "C4–O5": 1.29, "C4–C6": 1.54, "C6–F7": 1.35, "C6–F8": 1.35, "C6–F9": 1.35, "C2–C10": 1.44, "C10–F11": 1.3, "C10–F12": 1.31}, "bader_charge_e": -1.11, "bader_charges_e": {"O1": -0.99, "C2": 0.75, "C3": -0.15, "C4": 0.74, "O5": -1.01, "C6": 1.77, "F7": -0.61, "F8": -0.63, "F9": -0.61, "C10": 1.47, "F11": -0.61, "F12": -0.62, "F13": -0.6}, "work_function_eV": {"clean": 5.53, "with_it": 5.62}, "d_band_centre_of_the_bonded_atoms_when_clean_eV": -2.0, "largest_move_of_a_slab_atom_Å": 0.08, "wavenumbers_cm-1": "358i 32 57 70 77 84 105 138 149 160 189 199 241 261 269 304 348 410 478 494 498 507 569 589 634 676 677 706 784 871 1086 1098 1115 1172 1236 1294 1318 1353 1401", "structure_Å": "O1 0.00 0.00 1.79; C2 0.20 1.24 2.19; C3 -0.63 2.33 1.79; C4 -0.93 3.51 2.50; O5 -1.41 4.58 1.98; C6 -0.87 3.64 4.04; F7 0.06 4.54 4.41; F8 -0.60 2.46 4.65; F9 -2.06 4.07 4.50; C10 1.46 1.42 2.84; F11 2.06 0.41 3.41; F12 1.78 2.56 3.39; F13 2.68 1.55 1.39; Ir(s) -0.86 -0.52 0.07; Ir(s) -1.50 2.15 0.01; Ir(s) -1.96 4.83 0.06; Ir(s) 3.27 1.72 -0.66"}}, "notes": ["Whatever has over nine atoms other than H is in a wider cell than the rest. Each energy is taken against its own cell's clean slab."], "run_times": ["a search for a fragment's poses with the learned potential PET-MAD (133 atoms): 1,369 s on 16 vCPUs (AMD EPYC).", "a search for a step's saddles with the learned potential PET-MAD (133 atoms): 2,254 s on 16 vCPUs (AMD EPYC).", "rev-vdW-DF2 search for a saddle and its ends in our DFT code, with the learned potential PET-MAD choosing the steps (133 atoms): 1,684 s on 16 vCPUs (AMD EPYC).", "rev-vdW-DF2 relaxation of a slab in our DFT code (120 atoms): 117 s on 16 vCPUs (AMD EPYC).", "rev-vdW-DF2 single point on a slab in our DFT code, with a search for lower electronic states, 3 runs (120 to 133 atoms): 104 to 699 s each on 16 vCPUs (AMD EPYC).", "r²SCAN+rVV10 single point on a slab in our DFT code, with a search for lower electronic states, 2 runs (120 to 133 atoms): 311 to 400 s each on 16 vCPUs (AMD EPYC, Intel Xeon).", "optB88-vdW single point on a slab in our DFT code, with a search for lower electronic states, 2 runs (120 to 133 atoms): 120 to 152 s each on 16 vCPUs (AMD EPYC, Intel Xeon).", "RPBE single point on a slab in our DFT code, with a search for lower electronic states, 2 runs (120 to 133 atoms): 76 to 294 s each on 16 vCPUs (AMD EPYC, Intel Xeon).", "searches for saddles and their ends with a learned potential, and not DFT (133 atoms): 9 s on one shared H100.", "rev-vdW-DF2 force constants of an adsorbate by finite differences in our DFT code, 3 runs (133 atoms): 1,049 to 1,477 s each on 16 vCPUs (AMD EPYC)."]}